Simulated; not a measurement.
{"formula": "PON", "space_group": "P1", "property": "spin–orbit splittings at the band edges", "method": {"name": "r²SCAN with spin–orbit coupling", "program": "dft", "known_error": "In our tests on 11 semiconductors with no atom heavier than tellurium, r²SCAN's split-off energies were typically 5% under the measured ones (in Carrier and Wei, arXiv:cond-mat/0403409), while its gaps are usually too narrow, and its spin splittings have had only one test against measurement (Sakano et al., arXiv:1205.3005)."}, "notes": ["The bands, and so the gap, were made self-consistent with spin–orbit coupling, with no atom moved.", "The remaining notes are on the crystal's structure and ground state.", "The gap in r²SCAN is typically 20 to 30% too narrow, by our tests."], "structure": {"cell": {"a": 4.495, "b": 7.016, "c": 9.491, "alpha": 90.87, "beta": 90.08, "gamma": 90.71}, "sites": [["P", "1a", 0, 0, 0], ["P", "1a", 0.0004, 0.2319, 0.2518], ["P", "1a", 0.0097, 0.2292, 0.7524], ["P", "1a", 0.0294, 0.9936, 0.4983], ["P", "1a", 0.4968, 0.737, 0.5064], ["P", "1a", 0.5001, 0.7232, 0.9985], ["P", "1a", 0.5014, 0.5092, 0.2514], ["P", "1a", 0.5085, 0.5038, 0.7441], ["O", "1a", 0.2502, 0.3684, 0.1871], ["O", "1a", 0.2499, 0.863, 0.0583], ["O", "1a", 0.2562, 0.3567, 0.6831], ["O", "1a", 0.7488, 0.8628, 0.9348], ["O", "1a", 0.751, 0.3584, 0.8071], ["O", "1a", 0.7498, 0.3699, 0.3104], ["O", "1a", 0.7579, 0.8719, 0.4406], ["O", "1a", 0.8681, 0.1217, 0.6227], ["N", "1a", 0.1397, 0.11, 0.872], ["N", "1a", 0.1406, 0.1293, 0.38], ["N", "1a", 0.2649, 0.8761, 0.5781], ["N", "1a", 0.3602, 0.6068, 0.8724], ["N", "1a", 0.3623, 0.6219, 0.3759], ["N", "1a", 0.6435, 0.6173, 0.1238], ["N", "1a", 0.6573, 0.607, 0.6198], ["N", "1a", 0.8628, 0.1131, 0.1256]], "relaxed_in": "r²SCAN", "starting_structure": "a calculated one from the Alexandria database"}, "values": {"r²SCAN_gap_without_the_coupling_eV": 5.74, "r²SCAN_gap_with_the_coupling_eV": 5.74, "valence_top_at": "Γ", "conduction_bottom_at": "Γ", "valence_spin_splitting_meV": 0, "valence_spin_splitting_coefficient_α_eV_Å": "under 0.05", "conduction_spin_splitting_meV": 0, "conduction_spin_splitting_coefficient_α_eV_Å": "under 0.05"}, "ground_state": {"method": "r²SCAN", "program": "dft", "energy_above_hull_meV_per_atom": 17, "magnetic_order": "none"}, "notes_on_the_results": {"notes": ["Without the coupling, neither edge is a threefold level that lies clear of the other bands, so no split-off energy is given.", "Spins at the valence edge: the band's two branches lie within 1 meV of each other. Near Γ they have no splitting that is linear in k, or one with a coefficient under 0.05 eV Å. The fit gives about 0.008, which is too small to be resolved here.", "Spins at the conduction edge: the band's two branches lie within 1 meV of each other. Near Γ they have no splitting that is linear in k, or one with a coefficient under 0.05 eV Å. The fit gives about 0.027, which is too small to be resolved here.", "The remaining notes are on the crystal's structure and ground state.", "The crystal lies 17 meV per atom above another structure of this formula, one from the Materials Project in space group I2_12_12_1."]}, "run_times": {"this_property": ["r²SCAN+SOC single point with band energies (24 atoms, 36 k-points, with a search for the band edges over many further k-points): 77 s on 16 vCPUs (AMD EPYC)."]}}